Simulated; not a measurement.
{"formula": "Ge8Se7S", "space_group": "P-1", "property": "point defect", "of": {"defect": "interstitial Se"}, "method": {"name": "r²SCAN+rVV10 supercell at one k-point, searched from several starting structures in PBEsol, corrected for its size, and set against HSE06's band edges, with the energies of the states that are stable or nearly so from a larger supercell of 192 atoms", "program": "VASP 6.6.1, with our DFT code for the band edges and the permittivity, and pydefect 0.10.1 for the correction", "known_error": "This sort of defect wasn't checked systematically, but donors' levels deeper than 0.1 eV were 0.4 eV from measured ones on average, and anion vacancies' 0.6 eV; formation energies were 0.5 eV off for Schottky and Frenkel pairs, nearly all in halides, and a like calculation of neutral oxygen vacancies was 0.8 eV off; those tests had no larger supercell."}, "notes": ["Charges from 0 to −2 were calculated, in a supercell of 96 atoms whose images lie 12.4 Å apart. There, at one mean-value k-point, away from Γ, VASP relaxed 70 defect structures with PBEsol, and then, with r²SCAN+rVV10, the best at each charge that the defect held. A relaxation stops, often at its first step in the second functional, once it is predicted to gain under 4 meV more in the first or 8 meV in the second, and that gain is counted. One that runs out of steps may have up to 50 meV left. The size correction (after Kumagai and Oba) uses a static permittivity of 17 to 22 by axis.", "Only its likeliest places were calculated, so a lower one may have been missed. Only the nearest neighbours are listed, so longer bonds may be left out."], "caution": "The crystal's structure or ground state is in some doubt; see the notes after the results.", "values": {"host_band_gap_eV": 1.41, "stable_charges": [0, -2], "further_charges_may_be_stable": true, "transition_levels": [{"charges": "0/-2", "above_valence_band_eV": 0.87, "below_conduction_band_eV": 0.54}], "formation_energy_with_fermi_level_at_valence_band_top_eV": {"0": 2.01, "-2": 3.75}, "formation_energy_with_fermi_level_in_mid_gap_eV": 2.01, "growth_for_these_energies": {"favours_the_defect": "most", "chemical_potentials_from_elements_at_0_K_eV": {"Se": -0.48}, "in_equilibrium_with": ["the phases into which the crystal would decompose, in its place", "elemental Ge", "solid GeSe from Alexandria"]}}, "structure": {"cell": {"a": 8.805, "b": 8.805, "c": 11.539, "alpha": 73.81, "beta": 73.65, "gamma": 62.17}, "sites": [["Ge", "2i", 0.088, 0.2162, 0.1227], ["Ge", "2i", 0.0898, 0.4721, 0.6256], ["Ge", "2i", 0.1533, 0.0244, 0.8768], ["Ge", "2i", 0.1587, 0.7781, 0.3762], ["Ge", "2i", 0.3332, 0.7267, 0.6297], ["Ge", "2i", 0.3495, 0.4641, 0.1214], ["Ge", "2i", 0.4004, 0.2845, 0.8785], ["Ge", "2i", 0.409, 0.0274, 0.3754], ["Se", "2i", 0.0305, 0.5211, 0.1459], ["Se", "2i", 0.1023, 0.0964, 0.3512], ["Se", "2i", 0.1471, 0.1537, 0.6481], ["Se", "2i", 0.2808, 0.7701, 0.1469], ["Se", "2i", 0.358, 0.3437, 0.3496], ["Se", "2i", 0.3936, 0.4076, 0.6505], ["Se", "2i", 0.4698, 0.9778, 0.8529], ["S", "2i", 0.2156, 0.7361, 0.8467]], "relaxed_in": "r²SCAN+rVV10", "starting_structure": "an ordered model of a disordered alloy, made by putting other elements into a structure from the Materials Project or the Crystallography Open Database and relaxing it with the learned potential PET-OMat"}, "ground_state": {"method": "r²SCAN+rVV10", "program": "our DFT code", "energy_above_hull_meV_per_atom": 30, "magnetic_order": "none"}, "notes_on_the_results": {"notes": ["Aligned by the mean electrostatic potential, HSE06's valence-band top lies 0.14 eV below r²SCAN+rVV10's, and its conduction-band bottom 0.20 eV above r²SCAN+rVV10's, whose gap is 1.07 eV with the supercell's settings. Unless it is said below, a deep level stays put while those edges move, so its depth changes by that edge's shift.", "With r²SCAN+rVV10, VASP also relaxed the states that are stable or nearly so in a larger supercell, of 192 atoms whose images lie 16.4 Å apart, and corrected them likewise. That changed their energies by −0.05 eV at 0, −0.11 eV at −1, −0.08 eV at −1 with the hole trapped and −0.14 eV at −2. The results include those changes, while the structures, the relaxation that follows a capture and any other state's energy are the first cell's. Counting from the valence-band top, the first cell alone gave (0/−2) at 0.91 eV.", "The level (0/−2) takes more than one electron at once (negative U), and there the charge −1 lies 0.37 eV higher with its hole self-trapped (and its self-interaction taken out).", "At a charge of −2, it has 2 Ge at 2.32 to 2.80 Å, and one Ge atom has moved 1.4 Å away from it. At a charge of 0, it has 1 S at 2.25 Å and 3 Ge at 2.60 to 2.68 Å, and one S atom has moved 0.9 Å away from it.", "These energies put the crystal 30 meV per atom above its competing phases of other formulas, which is within the functional's error, so it is taken as level with them, which narrows the chemical potentials' range or fixes them. From its element at 0 K, whatever else that would form, it costs 0.48 eV less.", "The following capture's numbers are only for information, and aren't settled, since one of its two states is never stable. At a charge of −1 the defect can capture an electron from the conduction-band bottom, which frees 0.91 eV. The atoms then move, by 3.4 amu^½ Å in mass-weighted distance, and give 0.17 eV to phonons, so the emission peaks at 0.74 eV. Of that relaxation, 0.05 eV is the correction for the cell's size, mostly for the ions' polarisation beyond it. The motion and its forces are only those within the cell. By the forces that set off that motion, the phonons' mean energy is 20 meV, and so the Huang–Rhys factor is 8.6. That makes the band 0.14 eV wide at half its height in the cold, and 0.23 eV at 300 K. The two states' parabolas cross 0.79 eV up, which is the classical barrier to capture without light. Any error in HSE06's gap passes into these energies. This capture is at the level (−1/−2), 0.50 eV above the valence-band top and 0.91 eV below the conduction-band bottom. That isn't among the levels above, since the state at a charge of −1 misses being stable by 0.37 eV where it comes nearest. In that state the hole traps itself. 39% of its orbital is on one Se, with 7% on one Ge and 13% in all on two more Se nearby. The first Se's 3 bonds to Ge, of 2.32 to 2.85 Å, lengthen by between 0.04 and 0.18 Å.", "No run was made at a positive charge, since the search stops where PBEsol shows no level of the defect's own for more holes, so such a state isn't ruled out.", "With the Fermi level at the valence-band top, the formation energy is 3.25 eV at a charge of −1. By these runs that charge is never stable.", "The remaining notes are on the crystal's structure and ground state.", "At its size, the gap in r²SCAN+rVV10 is typically 20 to 40% too narrow, by our tests, and can be under half the real one."]}, "run_times": {"this_property": ["Our DFT code, r²SCAN single point, 2 runs (32 atoms): 56 s (18 k-points) and 95 s (60 k-points) on 4 vCPUs (Intel Xeon).", "Our DFT code, r²SCAN single point with band energies (32 atoms, 18 k-points, bands at 68 k-points): 4 s on one H100 GPU.", "Our DFT code, r²SCAN single point with band energies, 2 runs (32 atoms): 54 s (32 k-points, bands at 4 k-points) and 77 s (18 k-points, bands at 52 k-points) on 4 vCPUs (Intel Xeon 6975P-C).", "Our DFT code, HSE06 single point with band energies (32 atoms, 12 k-points, bands at 9 k-points): 14 min on 32 vCPUs (Intel Xeon).", "Our DFT code, r²SCAN DFPT Γ-point phonons, permittivity and Born charges with their ground state (32 atoms, 48 k-points, 100-point k-mesh for the density and further k-points of its own for the field's response): 9.6 min on 32 vCPUs (AMD EPYC).", "pydefect, finite-size charge corrections, 44 runs: 2 to 7 s each on 4 vCPUs, summing to 1.8 min.", "Its runs, timed or not, include those on the perfect crystal, and any on an element, but not those behind its hull of competing phases."]}}